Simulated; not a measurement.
{"kind": "the pinning of a ferroelectric domain wall by a point defect", "material": "AlN", "phase": "wurtzite (P6₃mc), whose non-polar parent has flat hexagonal layers. That phase is assumed, and needn't be the stable one, nor switch in practice", "condition": "on its own relaxed lattice", "wall": "180° wall on (11-20), the armchair inversion boundary", "defect": "P in place of N, neutral", "site": "at (0.667, 0.333, 0) of the non-polar parent's cell", "method": "Plane-wave PAW DFT at 0 K, with no applied field and no zero-point energy, in our DFT code, whose builds are named with the runs below. The main method is r²SCAN+rVV10, on whose forces the structures were relaxed. The periodic cell has 240 sites and two walls, and is 23 Å long. Its vectors are held at the clean cell's, midway through a step. The defect repeats every 9.9 Å along the wall, one to 107 Å², and every energy is for that area. One wall was put at 6 places, 1.6 Å apart. At each, the defect began on its own site, wherever the switching had carried that, and its diffusion wasn't searched. Deep in a domain the defect lies 7.0 Å or more from either wall. Each time DFT relaxed it, the learned potential PET-MAD then relaxed 11 shaken copies, and DFT tried the lowest other forms that it found, and those from the wall's other places, if any. A wall's stated distance leaves out any slide or lean of under a fifth of a step. At its lowest place, the host's moves and any empty site count from a clean cell whose wall lies only about there, which can shift them by 0.1 Å or more. A climbing elastic band joins each place to the next. It began on the clean wall's path, and on another too where PET-MAD found a lower one from other orders of the moving rows. The wall was held flat, so that all the rows of atoms in one plane reverse together, and PET-MAD proposed the band's steps. A wall that moves row by row meets lower barriers. The values in r²SCAN, PBEsol, LDA and HSE06 are single points on the main method's structures, stretched to each one's own lattice, which tend to agree better than separate relaxations would. Our DFT code's energies are on a shifted 2×2×1 k-mesh, at a cutoff of 540 eV (510 in HSE06). Its search for lower electronic states was on for each of those points, which were closed shells, without spin.", "numerical_checks": "For 55 cases in AlN, GaN and ZnO, a cell of 1.5 or 2 times the area, with longer columns, changed 54 bindings by 0.012 eV on average (7% of their mean size, and 0.15 eV at most, though some under 0.04 eV rose by half or more), and one by 0.22 eV, or 46% (GaN's N vacancy with a charge of +3, which took another form in the wider cell). But the barrier through the defect, less the clean wall's, fell in 46 of the 47 that have one, on average by about 100% of its mean size, and in nine enough to change its sign. For three defects in PbTiO₃, at 2.25 times the area, those two changes were 27% and 87%. For six at HfO₂'s Pbca wall, at twice the area, they were 7% and 104%, and for a charged vacancy the second changed sign. At another of HfO₂'s (010) walls three bindings fell by 8 to 38%, most for a charged vacancy that had held the wall partway through a step. So barriers, and such bindings, hold only for the cell that is named. Other walls of fluorites, and the niobates, hadn't been compared so. In 16 cases VASP's bindings on the same structures differed by 4% on average. Three times as many shaken copies changed none of 15 defects in AlN, HfO₂ and PbTiO₃ by over 1 meV, but shakes can miss a lower form altogether. Only fluorites can have had such starts, and the method says if they did. ", "series": ["The 180° wall on (11-20), the armchair inversion boundary, in AlN, on its own relaxed lattice, with a defect at (0.667, 0.333, 0) of the non-polar parent's cell, in a supercell of 240 sites, changing the defect"], "lab_check": "No measured barrier or binding energy was found, nor any directly measured wall energy, so those are unchecked. The main method met five of six marks on walls' structure and gap, which were set beforehand. At GaN's (10-10) wall one domain's Ga layers lie 7.5 pm along c from the other's N layers, against a measured 8 ± 1 (7% less), and the wall expands by 4.7 pm, against 0 ± 4, which is the miss (1.7% of the planes' spacing; Labat et al., doi:10.1021/acsnano.5b03857). That plane is lower than (11-20), as is seen. The gap there is unchanged within 0.4%, where luminescence suggests a fall of 0.55% (arXiv:1607.04036). That met its mark only barely, so small changes of a gap shouldn't be trusted. In GaN with 31% Sc, the steps between facing columns are 2% larger for the metals, and 15% smaller for N, than those imaged in a film that its authors modelled at that share (arXiv:2312.08645).", "frame": "The wall lies in the xy plane, with the domain A above it and B below, and a step moves it upwards, so that B grows. From the non-polar parent, A's cations are shifted against its anions towards +x, and B's towards −x, and at a 90° wall both towards +z as well. A row is a line of atoms along x.", "meanings": "The binding energy is how far the lowest of the wall's places lies below the defect deep in the domain that it prefers. It's about zero or negative for a defect that repels the wall. The highest climb is the largest rise from any place to a later one as the wall passes, where steps beyond those calculated are taken to have the clean barrier.", "binding_energy_eV": {"r²SCAN+rVV10": 0.029, "r²SCAN": 0.029, "PBEsol": 0.024, "LDA": 0.025, "HSE06": 0.028}, "energy_deep_in_B_less_that_deep_in_A_eV": {"r²SCAN+rVV10": 0.0, "r²SCAN": 0.0, "PBEsol": 0.0, "LDA": 0.0, "HSE06": 0.0}, "clean_wall's_barrier_eV": {"r²SCAN+rVV10": 2.042, "r²SCAN": 2.048, "PBEsol": 1.873, "LDA": 1.946, "HSE06": 2.017}, "barrier_of_the_step_through_the_defect_upwards_and_downwards_eV": {"r²SCAN+rVV10": [1.835, 1.835], "r²SCAN": [1.85, 1.85], "PBEsol": [1.662, 1.662], "LDA": [1.727, 1.727], "HSE06": [1.824, 1.824]}, "highest_climb_to_pass_the_defect_upwards_and_downwards_eV": {"r²SCAN+rVV10": [2.237, 2.237], "r²SCAN": [2.248, 2.248], "PBEsol": [2.042, 2.042], "LDA": [2.115, 2.115], "HSE06": [2.217, 2.217]}, "agreement": "The methods agree on the sign of the defect's binding energy to the wall, and span 17% of the largest value. The methods agree on the sign of the barrier of the step through the defect, as the mean of its two directions, less the clean wall's, and span 11% of the largest value. The methods agree on the sign of the highest climb to pass the defect, in the harder direction, less the clean wall's barrier, and span 16% of the largest value.", "as_the_wall_passes": {"states": ["defect deep in A", "wall 3.9 Å below the defect", "top of band 1", "wall 2.3 Å below the defect", "top of band 2", "wall 0.8 Å below the defect", "top of band 3", "wall 0.8 Å above the defect", "top of band 4", "wall 2.3 Å above the defect", "top of band 5", "wall 3.9 Å above the defect", "defect deep in B"], "energies_eV": {"r²SCAN+rVV10": [0.0, -0.029, 2.066, 0.078, 2.208, 0.17, 2.004, 0.17, 2.208, 0.078, 2.067, -0.029, 0.0], "r²SCAN": [0.0, -0.029, 2.069, 0.076, 2.218, 0.183, 2.033, 0.183, 2.219, 0.076, 2.069, -0.029, 0.0], "PBEsol": [0.0, -0.024, 1.907, 0.078, 2.018, 0.143, 1.805, 0.143, 2.018, 0.078, 1.907, -0.024, 0.0], "LDA": [0.0, -0.025, 1.979, 0.079, 2.09, 0.142, 1.869, 0.142, 2.09, 0.079, 1.979, -0.024, 0.0], "HSE06": [0.0, -0.028, 2.042, 0.079, 2.189, 0.187, 2.011, 0.187, 2.189, 0.079, 2.042, -0.028, 0.0]}}, "in_r²SCAN+rVV10": {"clean_wall_energy_mJ_per_m2": 299, "single_domain": {"lattice_Å": {"a": 3.104, "c": 4.973}, "change_of_polarisation_as_the_wall_passes_by_Berry_phases_µC_per_cm2": 269.7}, "deep_in_A": {"P in place of N": {"distances_to_the_nearest_counter_ions_Å": [2.18, 2.18, 2.18, 2.22, 3.04], "Bader_charge": -2.37}, "furthest_move_of_a_host_atom": "Al, by 0.35 Å"}, "deep_in_B": {"P in place of N": {"distances_to_the_nearest_counter_ions_Å": [2.18, 2.18, 2.18, 2.22, 3.04], "Bader_charge": -2.37}, "furthest_move_of_a_host_atom": "Al, by 0.35 Å"}, "at_the_lowest_of_the_wall's_places": {"P in place of N": {"distances_to_the_nearest_counter_ions_Å": [2.18, 2.18, 2.19, 2.22, 3.03], "Bader_charge": -2.37}, "furthest_move_of_a_host_atom": "Al, by 0.35 Å"}}, "from_the_last_filled_level_to_the_first_empty_one_on_the_k-mesh_deep_in_A_deep_in_B_and_at_the_lowest_place_eV": {"r²SCAN+rVV10": [4.81, 4.81, 4.8], "HSE06": [5.45, 5.45, 5.44], "with_the_walls_and_no_defect": {"r²SCAN+rVV10": 5.43, "HSE06": 6.19}}, "structure_in_r²SCAN+rVV10": {"about": "The atoms within 3.9 Å of the defect at the lowest of the wall's places, in Å from it.", "atoms": ["P 0.000 0.000 0.000", "Al 0.711 1.016 1.797", "Al 0.711 -2.065 0.010", "Al 0.720 1.021 -1.797", "Al -2.221 -0.008 0.008", "Al 3.033 -0.009 0.009", "N -2.563 0.916 -1.596", "N -2.563 0.912 1.609", "N -2.563 -1.854 0.008", "N 0.037 -0.007 -3.174", "N 2.582 0.918 -1.604", "N 0.020 2.739 -1.608", "N 2.584 0.916 1.620", "N 0.023 2.743 1.622", "N 2.584 -1.867 0.009", "N 0.017 -2.776 -1.575", "N 0.022 -2.772 1.596", "N 0.021 0.006 3.207", "Al 0.588 -1.781 -3.071", "Al 0.605 3.553 0.008", "Al -1.888 -0.011 -3.082", "Al -1.879 2.672 -1.566", "Al -1.883 2.673 1.575", "Al -1.879 -2.703 -1.539", "Al -1.883 -2.702 1.553", "Al -1.884 0.005 3.120", "Al 0.602 -1.797 3.117"]}, "run_times": ["r²SCAN+rVV10 relaxation of the unit cell in our DFT code, with starts or steps proposed by the learned potential PET-MAD, and its Berry phases (4 atoms): 26 s on 8 vCPUs (AMD EPYC).", "r²SCAN+rVV10 relaxations and elastic bands of a clean wall in our DFT code, with starts or steps proposed by the learned potential PET-MAD (60 atoms): 322 s on 8 vCPUs (AMD EPYC).", "r²SCAN+rVV10 single points in our DFT code, with a search for lower electronic states (60 atoms): 61 s on 8 vCPUs (AMD EPYC).", "r²SCAN+rVV10 relaxations and elastic bands of the clean wall in the defect's cell, in our DFT code, with starts or steps proposed by the learned potential PET-MAD (240 atoms): 3,493 s on 16 vCPUs (AMD EPYC).", "r²SCAN+rVV10 relaxations of the defect with the wall at one place, in our DFT code, with starts or steps proposed by the learned potential PET-MAD, 8 runs (240 atoms): 122 to 440 s each on 16 vCPUs (AMD EPYC, Intel Xeon, Intel Xeon 6975P-C).", "r²SCAN+rVV10 relaxations in our DFT code, where the defect's forms at the wall's places differed, from each other's: 10 s on 16 vCPUs (Intel Xeon).", "r²SCAN+rVV10 elastic bands of one step of the wall, in our DFT code, with starts or steps proposed by the learned potential PET-MAD, 5 runs (240 atoms): 1,110 to 4,272 s each on 16 vCPUs (Intel Xeon, Intel Xeon Platinum 8488C).", "r²SCAN+rVV10 single points in our DFT code, with a search for lower electronic states, 2 runs (240 atoms): 378 to 1,026 s each on 16 vCPUs (AMD EPYC, Intel Xeon).", "r²SCAN relaxation of the unit cell in our DFT code, with starts or steps proposed by the learned potential PET-MAD, and its Berry phases (4 atoms): 22 s on 8 vCPUs (AMD EPYC).", "r²SCAN single points in our DFT code, with a search for lower electronic states, 2 runs (240 atoms): 641 to 807 s each on 16 vCPUs (Intel Xeon).", "PBEsol relaxation of the unit cell in our DFT code, with starts or steps proposed by the learned potential PET-MAD, and its Berry phases (4 atoms): 20 s on 8 vCPUs (AMD EPYC).", "PBEsol single points in our DFT code, with a search for lower electronic states, 2 runs (240 atoms): 165 to 353 s each on 16 vCPUs (AMD EPYC).", "LDA relaxation of the unit cell in our DFT code, with starts or steps proposed by the learned potential PET-MAD, and its Berry phases (4 atoms): 17 s on 8 vCPUs (AMD EPYC).", "LDA single points in our DFT code, with a search for lower electronic states, 2 runs (240 atoms): 189 to 460 s each on 16 vCPUs (AMD EPYC, Intel Xeon).", "HSE06 relaxation of the unit cell in our DFT code, with starts or steps proposed by the learned potential PET-MAD (4 atoms): 19 s on 8 vCPUs (AMD EPYC).", "HSE06 single points in our DFT code, with a search for lower electronic states (240 atoms): 85 s on one H200.", "HSE06 single points in our DFT code, with a search for lower electronic states (240 atoms): 8,917 s on 16 vCPUs (Intel Xeon)."]}